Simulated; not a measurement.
{"formula": "CaNiZn", "space_group": "P6_3/mmc", "property": "electric field gradients and quadrupole couplings", "method": {"name": "r²SCAN", "program": "our DFT code", "known_error": "In our tests on 74 crystals, 83 quadrupole couplings of various elements lay typically 10% from the measured ones, and within 25% four times in five, though small ones can be far off."}, "notes": ["The gradients are for atoms at rest. Vzz is the tensor's principal value of largest size. A coupling is the size of eQVzz/h, for the isotope's tabulated quadrupole moment Q (Stone, IAEA, INDC(NDS)-0833, 2021).", "The gradient at Ni is less sure than the known error says. In our repeats of gradients over 0.3 × 10²¹ V/m² that passed our other checks, our DFT code's and VASP's sizes differed by over a quarter at 17 of 48 sites of Ni and 12 of 44 of Ir, against 4% of all others."], "caution": "Some of these results are doubtful; see the notes after them.", "structure": {"cell": {"a": 4.12, "c": 7.972}, "sites": [["Ca", "2a", 0, 0, 0], ["Ni", "2c", "1/3", "2/3", 0.25], ["Zn", "2d", "1/3", "2/3", 0.75]], "relaxed_in": "r²SCAN", "starting_structure": "a guess, made by putting other elements into a known structure and scaling its cell"}, "values": {"sites": {"Ca": {"Vzz_1e21_V_per_m2": -1.7, "asymmetry": 0.0, "isotope": "43Ca", "quadrupole_coupling_size_MHz": 1.68, "highest_NQR_line_MHz": 0.359}, "Ni": {"Vzz_1e21_V_per_m2": 1.17, "asymmetry": 0.0, "isotope": "61Ni", "quadrupole_coupling_size_MHz": 4.59, "highest_NQR_line_MHz": 2.3}, "Zn": {"Vzz_1e21_V_per_m2": 6.77, "asymmetry": 0.0, "Vzz_axis": "along c", "isotope": "67Zn", "quadrupole_coupling_size_MHz": 20.0, "highest_NQR_line_MHz": 5.99}}}, "ground_state": {"method": "r²SCAN", "program": "our DFT code", "energy_above_hull_meV_per_atom": 72, "magnetic_order": "none"}, "notes_on_the_results": {"notes": ["At Ca and Ni, a coarser mesh of k-points may change the gradient by up to a quarter, or by 0.04 × 10²¹ V/m² where it is small.", "The remaining notes are on the crystal's structure and ground state.", "Another structure of this formula, one built by analogy with a form of CaPdZn, in space group Pnma, lies 35 meV per atom below the crystal."]}, "run_times": {"this_property": ["Our DFT code, r²SCAN single point with electric field gradients (6 atoms, 4,400 k-points): 18 s on 16 vCPUs (Intel Xeon).", "Our DFT code, r²SCAN single point with electric field gradients (6 atoms, 2,048 k-points): 27 s on 4 vCPUs (Intel Xeon).", "Together these used 6.6 vCPU-minutes."]}}